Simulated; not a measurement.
{"formula": "Rb4PdSi2O7", "space_group": "P-1", "property": "effective masses", "method": {"name": "r²SCAN without spin–orbit coupling or phonons, as the bare bands' conductivity masses, averaged over each edge's carriers at 300 K", "program": "The DFT code and BoltzTraP2 26.3.1"}, "notes": ["A carrier's mass is the harmonic mean over directions.", "The distance to the next band is the least at one k-point, among the states within 0.1 eV of the edge.", "Values are capped at 50 mₑ. A heavier mass is only rough, and the interpolation's noise can make it far too light.", "Coordinates of k are in the reciprocal axes of the conventional cell.", "The remaining notes are on the crystal's structure and ground state.", "In our tests on compounds of Rh, Ir, Pd, Pt or Au with oxygen or a halogen, the gap in r²SCAN was typically 30 to 50% narrower than HSE06's, which may itself be too wide."], "caution": "Some of these results are doubtful; see the notes after them.", "structure": {"cell": {"a": 6.245, "b": 7.184, "c": 7.205, "alpha": 114.52, "beta": 107.76, "gamma": 99.19}, "sites": [["Rb", "2i", 0.1763, 0.783, 0.4162], ["Rb", "2i", 0.439, 0.7255, 0.957], ["Pd", "1a", 0, 0, 0], ["Si", "2i", 0.2884, 0.2808, 0.4275], ["O", "1h", 0.5, 0.5, 0.5], ["O", "2i", 0.0292, 0.2755, 0.2715], ["O", "2i", 0.3026, 0.2688, 0.6463], ["O", "2i", 0.3256, 0.0711, 0.2416]], "relaxed_in": "r²SCAN", "starting_structure": "a calculated one from the Open Quantum Materials Database"}, "values": {"electron_mass_mₑ": 3.8, "electron_masses_by_direction_mₑ": {"at 10° from [011]": 1.6, "at 11° from the normal to the bc plane": 7.1, "at 5° from [01−1]": "over 50"}, "electron_density_of_states_mass_mₑ": 5.7, "effective_density_of_conduction_states_at_300_K_per_cm3": 3.4e+20, "conduction_bottom_at": "zone-boundary point k = (0, 0.5, −0.5)", "distance_to_the_next_conduction_band_eV": 1.03, "hole_mass_mₑ": 9.8, "hole_masses_by_direction_mₑ": {"at 2° from [111]": 3.5, "at 4° from [01−1]": "over 50", "at 14° from [1−1−1]": "over 50"}, "hole_density_of_states_mass_mₑ": 14, "effective_density_of_valence_states_at_300_K_per_cm3": 1.3e+21, "valence_top_at": "zone-boundary point k = (0, 0, 0.5)", "distance_to_the_next_valence_band_eV": 0.1}, "ground_state": {"method": "r²SCAN", "program": "dft", "energy_above_hull_meV_per_atom": 0, "magnetic_order": "none"}, "notes_on_the_results": {"notes": ["Electrons, whose edge lies at the zone-boundary point k = (0, 0.5, −0.5): 1.56 mₑ at 10° from [011], 7.08 at 11° from the normal to the bc plane and 86 at 5° from [01−1], with a harmonic mean of 3.77. Their density-of-states mass, with all bands and valleys, is 5.65 mₑ. At the edge's own wavevector, the next band lies 1.77 eV higher. Among the states within 0.1 eV of the edge, that vertical distance falls to about 1.03 eV.", "Holes, whose edge lies at the zone-boundary point k = (0, 0, 0.5): 3.51 mₑ at 2° from [111], 63 at 4° from [01−1] and 200 at 14° from [1−1−1], with a harmonic mean of 9.81. Their density-of-states mass, with all bands and valleys, is 13.7 mₑ. At the edge's own wavevector, the next band lies 0.17 eV lower. Among the states within 0.1 eV of the edge, that vertical distance falls to about 0.10 eV."], "on_the_method": {"known_error": "We have no test on bands as narrow as its electrons' and holes', whose masses depend strongly on the functional, and whose real carriers often hop as small polarons."}}, "run_times": {"this_property": ["r²SCAN single point with band energies, 4 runs (14 atoms, 45 k-points): from 7 s (bands at 110 k-points) to 10 s (bands at 320 k-points) on 16 vCPUs (AMD EPYC), summing to 34 s.", "BoltzTraP2, band interpolation and Boltzmann transport (14 atoms, 3 bands, 365 irreducible k-points): 5 s on 4 vCPUs (AMD EPYC).", "Together these used 9.4 vCPU-minutes."]}}